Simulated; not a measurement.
{"material": "amorphous Zr₅₆Hf₄₄ oxide", "family": "amorphous high-κ oxides", "design": {"base": "Hf", "second": "Zr", "second_percent": 56, "third": null, "third_percent": 0, "fourth": null, "fourth_percent": 0, "nitrogen": 0}, "nominal_atomic_percent": {"Hf": 14.67, "O": 66.67, "Zr": 18.67}, "method": "The learned potential PET-MAD-S 1.6 cooled 6 melts of about 102 atoms (starting temperature 4000 to 4500 K) at 95 to 270 K/ps, with its pressure corrected to DFT's, to 45% of their starting temperature, and then to 300 K in a few ps. r²SCAN+rVV10 then relaxed each glass's atoms and volume at 0 K. Springs kept the hot anions from pairing. So fast a quench leaves more disorder than a real glass has, and the composition may really crystallise or unmix. VASP then calculated the cells in r²SCAN+rVV10 at one k-point, without spin. A cell counts as relaxed if no force is over 0.15 eV/Å. A learned potential proposes how the ions follow a strain or a field, and directions in which it slides are pinned. That can leave one cell's modulus a fifth too high. The moduli are Voigt's averages, an upper bound. Neighbours are counted within 1.32 times the cation's usual distance to its three nearest anions, and their means are over the cations. The mean bond length averages each kind of bond's median. The formation energy is from the elements' crystals and molecules, whose runs had their own cutoff and k-meshes, with no correction. The electrons' responses are plain r²SCAN's. The spectrum is of independent electrons on a finer mesh, with the empty bands raised by HSE06's shift. Tauc's line is fitted where α is 30,000 to 200,000 per cm, and no gap is given where it ends well below the cells' lowest transitions. The index is at 633 nm, from ε∞ in a finite field, with that spectrum's dispersion.", "check_against_measurements": {"summary": "Against measurements on dense films and bulk glasses of oxides and oxynitrides, this method's mean error, and its root-mean-square error in a change, were: density 1% low and 5% (45 cases); Young's modulus 18% low and 21% (29 cases); index 1% high and 3% (34 cases); dielectric constant κ 3% low and 37% (76 cases); Tauc gap 13% low and 23% (31 cases, and 1 with no value). Over amorphous materials of all sorts, they were 1% high and 2% for 50 bond lengths, and 1% high and 13% for 53 coordination numbers. No formation energy or thermal conductivity was compared.", "properties": {"density": {"bar": "met", "least_change_taken_as_resolved": "12%"}, "Young's modulus": {"bar": "missed, with an error in a change of 21% (23% among films), against a bar of 11% and 64% for predicting no change", "least_change_taken_as_resolved": "26%"}, "refractive index": {"bar": "missed, with an error in a change of 4.1% among films, against a bar of 3.5% and 19% for predicting no change", "least_change_taken_as_resolved": "7%"}, "dielectric constant κ": {"bar": "missed, with an error in a change of 37% (45% among films), against a bar of 15% and 90% for predicting no change", "least_change_taken_as_resolved": "57%"}, "Tauc gap": {"bar": "missed, with an error in a change of 23%, against a bar of 9% and 39% for predicting no change", "least_change_taken_as_resolved": "26%"}, "mean bond length": {"bar": "missed, with an error in a change of 2.7% among films, against a bar of 2% and 22% for predicting no change", "least_change_taken_as_resolved": "4%"}, "mean coordination number": {"bar": "missed, with an error in a change of 13% (15% among films), against a bar of 10% and 69% for predicting no change", "least_change_taken_as_resolved": "17%"}}}, "known_limit": "In the comparison with measurements, five of nine films with much La or Zr had a calculated κ of 1.6 to 1.8 times the measured one, though two of LaLuO₃ had a third too little. So a rise in κ that comes from adding either may not be real.", "density_g_per_cm3": {"mean": 7.278, "standard_error": 0.065, "cells": 6}, "youngs_modulus_gpa": {"mean": 141.583, "standard_error": 10.665, "cells": 5}, "refractive_index": {"mean": 2.161, "standard_error": 0.013, "cells": 4}, "static_dielectric_constant": {"mean": 21.933, "standard_error": 0.569, "cells": 4}, "tauc_gap_ev": {"mean": 5.103, "standard_error": 0.06, "cells": 4}, "mean_coordination": {"mean": 6.549, "standard_error": 0.069, "cells": 6}, "mean_bond_length_angstrom": {"mean": 2.126, "standard_error": 0.004, "cells": 6}, "formation_energy_ev_per_atom": {"mean": -3.682, "standard_error": 0.008, "cells": 6}, "reuss_lower_bound_on_youngs_modulus_gpa": 120.146, "neighbours": {"Hf": {"O": {"number": 6.433, "median_distance_angstrom": 2.107}}, "O": {"Hf": {"number": 1.419, "median_distance_angstrom": 2.107}, "Zr": {"number": 1.855, "median_distance_angstrom": 2.141}}, "Zr": {"O": {"number": 6.64, "median_distance_angstrom": 2.141}}}, "spectrum": {"note": "Near and below the gap it includes the defect states that so fast a quench leaves.", "photon_energy_ev": [4.1, 4.6, 5.1, 5.6, 6.1, 6.6, 7.1, 7.6, 8.1], "epsilon_2": [0.0, 0.002, 0.037, 0.385, 1.353, 2.818, 4.335, 5.312, 5.76]}, "notes_on_the_results": {"remarks": ["1 of the 6 melts showed Bragg peaks at first, and ended amorphous only when cooled again, faster.", "Cell 3 gave no elastic constants. They came out unstable, which this method's noise can cause.", "HSE06's highest filled and lowest empty levels at Γ, which may be a defect's, lie 4.70, 5.32, 5.12, 4.64 eV apart in the cells. It puts the six levels on each side of the gap 1.13 eV further apart, on average, than r²SCAN does.", "Tauc's line is fitted to the cells' mean r²SCAN spectrum of independent electrons, raised by that much, where α is 30,000 to 200,000 cm⁻¹. α first reaches 10,000 cm⁻¹ at 5.25 eV and 100,000 cm⁻¹ at 5.95 eV.", "The cells' own indices are 2.182, 2.122, 2.176, 2.163, and those cells' mean density is 7.315 g/cm³."]}, "run_times": ["melt and quench on the learned potential PET-MAD-S 1.6, 6 runs (102 atoms): 4,083 to 8,525 s each on 4 vCPUs (AMD EPYC, Intel Xeon).", "r²SCAN+rVV10 relaxation in VASP, 6 runs (102 atoms): 311 to 1,304 s each on 16 vCPUs (AMD EPYC, Intel Xeon).", "r²SCAN response to a field in VASP, 4 runs (102 atoms): 1,304 to 2,703 s each on 16 vCPUs (AMD EPYC, Intel Xeon).", "r²SCAN+rVV10 force constants in VASP, 4 runs (102 atoms): 494 to 635 s each on 16 vCPUs (AMD EPYC, Intel Xeon).", "r²SCAN+rVV10 elastic constants in VASP, 5 runs (102 atoms): 901 to 1,214 s each on 16 vCPUs (AMD EPYC, Intel Xeon).", "HSE06 levels in VASP, 4 runs (102 atoms): 177 to 217 s each on 16 vCPUs (AMD EPYC, Intel Xeon).", "r²SCAN optical spectrum in VASP, 4 runs (102 atoms): 683 to 1,118 s each on 16 vCPUs (AMD EPYC, Intel Xeon).", "r²SCAN+rVV10 elastic constants in VASP, with no result: 856 s on 16 vCPUs (AMD EPYC)."]}